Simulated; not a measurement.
{"formula": "TlInSe2", "space_group": "I4/mcm", "property": "the elastic constants, and the bulk, shear and Young's moduli", "method": {"name": "small strains, starting from the crystal as relaxed in BLYP", "program": "our DFT code", "run_in": "BLYP", "as_run": ["Our DFT code strained the relaxed crystal, in BLYP."], "in_general": "The cell is strained slightly along each independent direction, its atoms are relaxed, and the elastic constants are read from the stresses, in the ground state's own method and magnetic order. The moduli are Hill's means for a dense polycrystal at 0 K. They say how a perfect crystal gives at first, and nothing of when it yields or breaks. Our DFT code, VASP or ABINIT gives the forces and stresses, and our own scripts fit the constants to them. Outside our DFT code they also relax the atoms, and they correct VASP's stress for its cutoff."}, "notes": ["Our DFT code strained the relaxed crystal, in BLYP."], "caution": "Some of these results are doubtful; see the notes after them.", "values": {"bulk_modulus_in_GPa": null, "shear_modulus_in_GPa": null, "Young's_modulus_in_GPa": null}, "structure": {"cell": {"a": 8.635, "c": 7.156}, "sites": [["Tl", "4a", 0, 0, 0.25], ["In", "4b", 0, 0.5, 0.25], ["Se", "8h", 0.1642, 0.6642, 0]], "relaxed_in": "BLYP", "starting_structure": "a measured one from the Crystallography Open Database"}, "notes_on_the_results": {"notes": ["Stiffness: a strain of about 1% moves atoms by up to 0.46 Å, too far for the stresses to be taken as linear in it, so there are no reliable elastic constants. The crystal is very soft along that motion, or unstable. Atoms of the site Tl move furthest, one of them roughly along b, under the strain ε₂ = +1%, ε₅ = −1.5% (x along a and y in the plane of a and b).", "A linear fit to the stresses all the same gives, in GPa, C₁₁ = 8.9, C₁₂ = 0.7, C₁₃ = 7.1, C₃₃ = 57.8, C₄₄ = −0.4, C₆₆ = 6.5 (atoms relaxed under strains of about 1%, x along a and y in the plane of a and b). By those the crystal would be mechanically unstable. These numbers may be far off, and don't count as results."]}, "run_times": {"this_calculation": ["Our DFT code, BLYP relaxation in a fixed cell for the elastic constants, 2 runs (8 atoms, 192 k-points): 67 s (13 steps) and 88 s (17 steps) on 16 vCPUs (AMD EPYC).", "Our DFT code, BLYP relaxation in a fixed cell for the elastic constants, 2 runs (8 atoms, 192 k-points, 4 steps): 64 to 79 s each on 4 vCPUs.", "Together these used 51 vCPU-minutes."]}}